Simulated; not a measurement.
{"step": "SiHF2* → SiF2* + H*", "face": "δ-Ni₂Si(100)", "about": "Part of a network of reactions for the thermal atomic layer deposition of Ni2Si on itself. The slab was cut from the crystal at rev-vdW-DF2's lattice (a = 5.016, b = 3.715, c = 7.040 Å), and is 6.9 Å thick, with its lowest 44% of atoms held and Ni outermost. In rev-vdW-DF2 it had the lowest surface energy, by only 1 to 3%, of 57 endings of 9 low-index faces that aren't polar, each in its smallest cell, at chemical potentials midway between those of the film's equilibria with its two neighbouring solids. In rev-vdW-DF2's tests of this slab with Cl, CO and an adatom, a finer k-mesh than the energies' moved an energy of adsorption by up to 0.007 eV (0.5%), a wider cell (where the site was the same) by 0.009 eV (0.7%), and more held layers by 0.07 eV (5.0%), where the percentages are of those energies' mean size. The film is taken to be this form of the crystal, though it may grow in another, or be amorphous.", "method": "Plane-wave PAW DFT in our DFT code. rev-vdW-DF2 made the structures and vibrations, from starts that learned potentials proposed, and r²SCAN+rVV10, optB88-vdW and RPBE are single points on those structures. optB88-vdW is close kin to rev-vdW-DF2, so their agreement shows little, and RPBE has no dispersion, so it binds large fragments too weakly. A star marks what is adsorbed. Each fragment is alone in its cell on a clean face, where a film that grows is crowded and rough. Energies are electronic, with no zero-point energy unless they say so. The slab is Ni48Si24, with its lowest 32 atoms held, in a cell of 1.05 nm² by 22.5 Å, with a dipole correction. Its k-mesh is 2×2 shifted for structures and 3×3 for energies, which are extrapolated from a Gaussian smearing of 0.2 eV. Each energy had a search for lower electronic states. rev-vdW-DF2's also tested for a magnet, and the other methods have spin only where it found one. Wavenumbers are with the slab held still, so by the reduced mass the stretch of a bond to one of its atoms is too low, by up to about half where that atom is much the lighter. Reactants and products are each at their lowest found, and apart, from runs that aren't among those timed here. Atoms count as bonded within 1.22 times the sum of their covalent radii plus 0.1 Å, and hollows of different stacking aren't told apart.", "search": "The learned potential PET-MAD began 18 scans and 40 guesses with the bonds half made, and refined the lowest, which it also tried at 24 other places. Another learned potential climbed from 32 copies of the lowest tops. DFT tried 2 of the lowest paths, and a lower one may exist. Moves between sites and conformers are taken to be faster than the step. One calculator jumped between all these structures, which is the likely cause of any warning on its trajectory's energy.", "known_errors": ["Against 15 barriers of small molecules on Ru, Rh, Ir and NiAl, derived from measurements (three are those of functionals that match molecular beams, one of them RPBE), the mean absolute error was 0.41 eV (46% of the mean size) in rev-vdW-DF2, 0.50 (55%) in r²SCAN+rVV10, 0.35 (39%) in optB88-vdW and 0.16 (18%) in RPBE. On average rev-vdW-DF2 put the 7 from the gas 0.56 eV (77%) too low, the 5 splittings on the surface 0.29 eV (31%) too low and the 3 recombinations 0.28 eV (22%) too high. In rev-vdW-DF2, 29 differences between them of over 0.2 eV (0.87 on average) were 58% off, and 86% had the right sign. So rev-vdW-DF2 missed our pass mark (0.2 eV and 25%, with differences under 50% off and 85% right in sign). RPBE met it. Trends between faces are barely tested. No measured case had a halogen, a precursor or a large ligand, or was on Mo or a silicide.", "A random 162 steps were searched again on PET-MAD alone, about three times as hard and from another seed. In rev-vdW-DF2 its top was over 0.1 eV lower (about 14% of a typical barrier) in 24, and that much higher in 11. Only 10 of the lower ones were converged saddles that lead to the products, and those were at most 0.5 eV lower.", "As a test of the program alone, VASP made r²SCAN+rVV10 single points on the same structures for 1099 steps of smaller fragments without spin. Its barriers differed from our DFT code's by a mean 0.004 eV (0.6% of their mean size), and by at most 0.03."], "outcome": "The top is a saddle that was converged on DFT's forces, with a negative curvature along its mode. DFT relaxations from its two sides gave the structures before and after it. Those could stop at 0.05 eV/Å, so either may be a shelf and no true minimum.", "top_above_the_reactants_eV": {"rev-vdW-DF2": 0.28, "r²SCAN+rVV10": 0.34, "optB88-vdW": 0.31, "RPBE": 0.3, "range": "0.06 eV, 20% of their mean size (0.06 eV without RPBE)"}, "reaction_energy_eV": {"rev-vdW-DF2": 0.31, "r²SCAN+rVV10": 0.37, "optB88-vdW": 0.34, "RPBE": 0.36, "range": "0.06 eV, 17% of their mean size (0.06 eV without RPBE)", "signs": "agree"}, "rates": {"about": "By transition-state theory, at kT/h over the highest in free energy of the top and the two sides, with no tunnelling, diffusion or count of equivalent paths. Where two fragments meet, a constant is per site, and is to be multiplied by both coverages. The adsorbate's atoms vibrate harmonically on a rigid slab, with imaginary modes and those under 50 cm⁻¹ raised to that, which understates the entropy of what is loosely bound.", "°C": [200, 300, 400], "forward": {"rev-vdW-DF2_zero_point_change_to_the_top_eV": -0.07, "rev-vdW-DF2_prefactor_over_the_top_at_300_°C_per_s": "1.7e+13", "log10_rate_constant_per_s": {"rev-vdW-DF2": [10.5, 11.1, 11.5], "r²SCAN+rVV10": [9.9, 10.6, 11.1], "optB88-vdW": [10.1, 10.8, 11.3], "RPBE": [10.0, 10.7, 11.2], "range": [0.6, 0.5, 0.4], "range_without_RPBE": [0.6, 0.5, 0.4]}}, "backward": "In every method its free energy only falls, so it's at the theory's ceiling of kT/h, about 1e13 per s."}, "in_rev-vdW-DF2": {"apart": {"SiHF2*": "Si to 2 Ni; H to 1 Ni", "SiF2*": "Si to 2 Ni and 1 Si", "H*": "H to 2 Ni"}, "along_the_path": {"before": {"eV_against_the_top_on_the_structures_mesh": -0.28, "parting_Si2–H3_Å": 1.72, "bonded": "Si to 2 Ni; H to 1 Ni"}, "top": {"eV_against_the_top_on_the_structures_mesh": 0.0, "parting_Si2–H3_Å": 2.73, "bonded": "Si to 2 Ni; H to 1 Ni"}, "after": {"eV_against_the_top_on_the_structures_mesh": -0.01, "parting_Si2–H3_Å": 2.95, "bonded": "Si to 2 Ni; H to 1 Ni and 1 Si"}}, "at_the_top": {"bonds_to_the_slab_Å": {"Si2–Ni(s)": [2.22, 2.25], "H3–Ni(s)": [1.52]}, "own_bonds_Å": {"F1–Si2": 1.6, "Si2–F4": 1.6}, "bader_charge_e": 0.04, "bader_charges_e": {"F1": -0.85, "Si2": 1.95, "H3": -0.2, "F4": -0.85}, "work_function_eV": {"clean": 4.95, "with_it": 5.38}, "d_band_centre_of_the_bonded_atoms_when_clean_eV": -1.48, "largest_move_of_a_slab_atom_Å": 0.25, "wavenumbers_cm-1": "325i 42 88 96 167 201 246 371 384 828 861 1761", "structure_Å": "F1 0.00 0.00 2.60; Si2 0.77 -1.02 1.62; H3 -1.08 -2.97 1.12; F4 1.82 -1.73 2.60; Ni(s) 1.37 -0.37 -0.44; Ni(s) -0.33 -2.17 0.07"}}, "notes": ["In rev-vdW-DF2, r²SCAN+rVV10, optB88-vdW, RPBE the top lies below the reactants or the products, so the barrier is only the rise to the higher of those."], "run_times": ["a search for a fragment's poses with the learned potential PET-MAD (76 atoms): 618 s on 16 vCPUs (Intel Xeon).", "a search for a step's saddles with the learned potential PET-MAD (76 atoms): 1,407 s on 16 vCPUs (AMD EPYC).", "rev-vdW-DF2 search for a saddle and its ends in our DFT code, with the learned potential PET-MAD choosing the steps (76 atoms): 666 s on 16 vCPUs (Intel Xeon).", "rev-vdW-DF2 relaxation of a slab in our DFT code (72 atoms): 23 s on 16 vCPUs (AMD EPYC).", "rev-vdW-DF2 single point on a slab in our DFT code, with a search for lower electronic states, 3 runs (72 to 76 atoms): 21 to 783 s each on 16 vCPUs (AMD EPYC, Intel Xeon).", "r²SCAN+rVV10 single point on a slab in our DFT code, with a search for lower electronic states, 2 runs (72 to 76 atoms): 89 to 274 s each on 16 vCPUs (AMD EPYC, Intel Xeon).", "optB88-vdW single point on a slab in our DFT code, with a search for lower electronic states, 2 runs (72 to 76 atoms): 32 to 52 s each on 16 vCPUs (AMD EPYC).", "RPBE single point on a slab in our DFT code, with a search for lower electronic states, 2 runs (72 to 76 atoms): 26 to 116 s each on 16 vCPUs (AMD EPYC, Intel Xeon).", "searches for saddles and their ends with a learned potential, and not DFT (76 atoms): 7 s on one shared H100.", "rev-vdW-DF2 force constants of an adsorbate by finite differences in our DFT code (76 atoms): 635 s on 16 vCPUs (Intel Xeon)."]}